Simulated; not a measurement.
{"formula": "La4Co3O10", "space_group": "Fmm2", "property": "orbital make-up of the electronic states", "method": {"name": "r²SCAN+U (U = 2.3 eV on Co), with Löwdin's projections of the states", "program": "our DFT code", "known_error": "In our tests on eleven compounds of Cr to Ni, VASP's U, which acts on other orbitals than our DFT code's, gave the d states 1 to 9 points more of the valence edge, in one made the lowest empty state another band's, and moved the d states' centre up by up to 0.4 eV and the anion's p down by up to 0.6 in the five where those were compared, while another choice of orbitals often changes a share by 10 to 60% of itself."}, "notes": ["Our DFT code projects the states on free atoms' orbitals, made orthogonal by Löwdin's method, and our own script averages over energy, so counts and shares are approximate.", "A shell's centre is the mean energy of the middle 80% of its filled states, over all its element's atoms, and its marks are the means around their 10% and 90% points. Its count includes its share of the bonds, so a formally empty shell has one too.", "What a shell has below the lowest energy that is counted, as in the 2s bands of N, O and F, is left out, so its count can be short.", "Energies are from the Fermi level, and states are counted down to −12 eV. A shell may have gaps between its marks, so its centre is a mean and needn't be a level. Weight in a distant band can pull a mark far out, and the centre too.", "The U lowers the filled states of the shell that it acts on and raises the empty ones, so these figures depend on its size.", "Densities of states are of both spins, and are converged to about 5%, except beside narrow peaks and in dips. Those at the Fermi level are averaged over about 0.1 eV, so beside a steep edge they take in its tail.", "The rest of the states lies in shells that aren't named, such as most elements' outer s, or in no orbital, as between the atoms. Most metals' empty p shells aren't projected on, so their neighbours' counts and shares take in part of that weight.", "The d shell of La is wide enough to take in part of the neighbours' states, so its weight in the filled states and at the Fermi level can be too high.", "The f shell of La is empty in the free atom, so its count is mixed in from other states, and its weight in the filled states and at the Fermi level depends much on the projection.", "The remaining notes are on the crystal's structure and ground state.", "r²SCAN+U can choose the wrong magnetic order, or give one to a crystal that really has none.", "With a U, an order of the d orbitals can distort a crystal far more than it really does."], "caution": "The crystal's structure or ground state is in some doubt; see the notes after the results.", "structure": {"cell": {"a": 5.406, "b": 28.366, "c": 5.425}, "sites": [["La", "8c", 0, 0.066, 0], ["La", "8c", 0, 0.1989, 0.0137], ["Co", "4a", 0, 0, 0.5032], ["Co", "8c", 0, 0.1386, 0.5064], ["O", "8c", 0, 0.0665, 0.5028], ["O", "8c", 0, 0.2176, 0.5023], ["O", "8d", 0.2492, 0, 0.754], ["O", "16e", 0.2478, 0.1394, 0.759]], "relaxed_in": "r²SCAN+U (U = 2.3 eV on Co)", "starting_structure": "a calculated one from the Materials Project"}, "values": {"filled_shells": {"La 5d": {"electrons_per_atom": 1.1, "centre_eV": -3.93, "lower_mark_eV": -5.9, "upper_mark_eV": -1.9}, "La 4f": {"electrons_per_atom": 0.2, "centre_eV": -2.98, "lower_mark_eV": -5.3, "upper_mark_eV": -1.5}, "Co 3d": {"electrons_per_atom": 7.1, "centre_eV": -3.62, "lower_mark_eV": -6.2, "upper_mark_eV": -1.1}, "O 2p": {"electrons_per_atom": 4.9, "centre_eV": -3.62, "lower_mark_eV": -6.0, "upper_mark_eV": -1.7}}, "states_at_the_fermi_level_per_eV_per_atom": 0.06, "mean_states_per_eV_per_atom_in_ranges_from_the_fermi_level": {"−1.5 to 0 eV": 0.32, "−0.3 to 0 eV": 0.06, "0 to 0.3 eV": 0.06, "0 to 1.5 eV": 0.072}, "shares_at_the_fermi_level_percent": {"O 2p": 54, "Co 3d": 38, "La 4f": 1, "La 5d": 1, "the rest": 6}, "states_at_the_fermi_level_per_eV_per_atom_of_its_element": {"La 5d": 0.002, "La 4f": 0.002, "Co 3d": 0.13, "O 2p": 0.055}}, "ground_state": {"method": "r²SCAN+U", "program": "our DFT code", "energy_above_hull_meV_per_atom": 24, "magnetic_order": "ferromagnetic"}, "notes_on_the_results": {"notes": ["Within 1.5 eV of the Fermi level the density of states, per eV and atom and averaged over about 0.1 eV, is highest (0.86) at −1.45 eV. Within 1.5 eV of the Fermi level it is lowest (0.037) at +0.45 eV.", "The remaining notes are on the crystal's structure and ground state.", "The crystal's relaxation began in space group I4/mmm with 17 atoms in the primitive cell, and didn't keep that symmetry.", "Another structure of this formula, one from the Materials Project in space group P2_1/c, lies 14 meV per atom below the crystal.", "The electrons with a U may settle in several states, and this is the lowest that a search found in this cell.", "The crystal comes out as a metal with its U, which suits insulators: a U favours moments, and an order of charges or orbitals that would open a gap can be missed."]}, "run_times": {"this_property": ["Our DFT code, r²SCAN+U single point with density of states (17 atoms, 9×9×9 k-mesh, 17×17×17 k-mesh for the density of states, spin-polarised): 21 min on 16 vCPUs (Intel Xeon)."]}}